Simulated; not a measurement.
{"formula": "Zr2ON2", "space_group": "P1", "property": "spin–orbit splittings at the band edges", "method": {"name": "r²SCAN with spin–orbit coupling", "program": "dft", "known_error": "In our tests on 11 semiconductors with no atom heavier than tellurium, r²SCAN's split-off energies were typically 5% under the measured ones (in Carrier and Wei, arXiv:cond-mat/0403409), while its gaps are usually too narrow, and its spin splittings have had only one test against measurement (Sakano et al., arXiv:1205.3005)."}, "notes": ["The bands, and so the gap, were made self-consistent with spin–orbit coupling, with no atom moved.", "Coordinates of k are in the reciprocal axes of the conventional cell.", "The remaining notes are on the crystal's structure and ground state.", "The gap in r²SCAN is typically 20 to 30% too narrow, by our tests."], "caution": "The crystal's structure or ground state is in some doubt; see the notes after the results.", "structure": {"cell": {"a": 8.776, "b": 8.782, "c": 8.79, "alpha": 109.61, "beta": 109.26, "gamma": 109.42}, "sites": [["Zr", "1a", 0, 0, 0], ["Zr", "1a", 0.0065, 0.5077, 0.5011], ["Zr", "1a", 0.042, 0.7749, 0.3109], ["Zr", "1a", 0.217, 0.7411, 0.031], ["Zr", "1a", 0.246, 0.5297, 0.2721], ["Zr", "1a", 0.259, 0.0361, 0.786], ["Zr", "1a", 0.299, 0.3187, 0.5344], ["Zr", "1a", 0.4642, 0.2857, 0.2518], ["Zr", "1a", 0.5001, 0.5631, 0.0586], ["Zr", "1a", 0.5091, 0.062, 0.5622], ["Zr", "1a", 0.5448, 0.7927, 0.8242], ["Zr", "1a", 0.7183, 0.2472, 0.0305], ["Zr", "1a", 0.7448, 0.0232, 0.275], ["Zr", "1a", 0.7568, 0.5435, 0.7828], ["Zr", "1a", 0.8021, 0.8298, 0.5493], ["Zr", "1a", 0.9718, 0.2835, 0.7458], ["O", "1a", 0.0304, 0.2589, 0.5195], ["O", "1a", 0.2402, 0.0722, 0.5475], ["O", "1a", 0.27, 0.0008, 0.0225], ["O", "1a", 0.2826, 0.5744, 0.5557], ["O", "1a", 0.5312, 0.5694, 0.3301], ["O", "1a", 0.7269, 0.2736, 0.3002], ["O", "1a", 0.7717, 0.3066, 0.832], ["O", "1a", 0.7864, 0.795, 0.2717], ["N", "1a", 0.0192, 0.7626, 0.5542], ["N", "1a", 0.0335, 0.0809, 0.7979], ["N", "1a", 0.2182, 0.266, 0.2534], ["N", "1a", 0.2247, 0.4882, 0.0132], ["N", "1a", 0.2978, 0.8054, 0.3199], ["N", "1a", 0.4811, 0.987, 0.7656], ["N", "1a", 0.4855, 0.8133, 0.0509], ["N", "1a", 0.4977, 0.3049, 0.0177], ["N", "1a", 0.5123, 0.5201, 0.8142], ["N", "1a", 0.5297, 0.2907, 0.5098], ["N", "1a", 0.7168, 0.0269, 0.5132], ["N", "1a", 0.7407, 0.7589, 0.7341], ["N", "1a", 0.8002, 0.0463, 0.0597], ["N", "1a", 0.9807, 0.7741, 0.0558], ["N", "1a", 0.9827, 0.497, 0.2348], ["N", "1a", 0.9942, 0.5405, 0.7479]], "relaxed_in": "r²SCAN", "starting_structure": "a calculated one from the Materials Project"}, "values": {"r²SCAN_gap_without_the_coupling_eV": 2.07, "r²SCAN_gap_with_the_coupling_eV": 2.07, "valence_top_at": "zone-boundary point k = (0.5, −0.5, 0.5)", "conduction_bottom_at": "Γ", "valence_spin_splitting_meV": 0, "valence_spin_splitting_coefficient_α_eV_Å": "under 0.05", "conduction_spin_splitting_meV": 0, "conduction_spin_splitting_coefficient_α_eV_Å": "under 0.05"}, "ground_state": {"method": "r²SCAN", "program": "dft", "energy_above_hull_meV_per_atom": 6, "magnetic_order": "none"}, "notes_on_the_results": {"notes": ["Without the coupling, neither edge is a threefold level that lies clear of the other bands, so no split-off energy is given.", "Spins at the valence edge: the band's two branches lie within 1 meV of each other. Near the zone-boundary point k = (0.5, −0.5, 0.5) they have no splitting that is linear in k, or one with a coefficient under 0.05 eV Å. The fit gives about 0.030, which is too small to be resolved here.", "Spins at the conduction edge: the band's two branches lie within 1 meV of each other. Near Γ they have no splitting that is linear in k, or one with a coefficient under 0.05 eV Å. The fit gives about 0.019, which is too small to be resolved here.", "The remaining notes are on the crystal's structure and ground state.", "The crystal lies 6 meV per atom above another structure of this formula, one from the Materials Project in space group P1 too but with its atoms arranged differently."]}, "run_times": {"this_property": ["r²SCAN+SOC single point with band energies (40 atoms, 3×3×3 k-mesh, with a search for the band edges over many further k-points): 5.9 min on 16 vCPUs (Intel Xeon)."]}}